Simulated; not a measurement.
{"material": "amorphous B₀.₈Nb₀.₂O₁.₇ on Si", "family": "amorphous insulators on silicon, germanium and other cubic channels", "design": {"channel": "Si", "host": "B", "guest": "Nb", "share": 0.2, "nitrogen": 0}, "what": "one periodic stack of amorphous B₀.₈Nb₀.₂O₁.₇ and Si(001), with two interfaces", "formula": "Nb10B40O101Si88", "method": "A stack is periodic, with two abrupt interfaces on Si(001), and has no native oxide, interlayer, hydrogen or fixed charge. The insulator has just enough extra anions to take the electrons of the faces' cut bonds. The insulator was melted and quenched between the faces by the learned potential PET-MAD, with every mass set to 25 u, under restraints that keep the channel whole, its back bonds free of anions, the anions apart and the film unpolarised. Then r²SCAN relaxed it for up to about eight steps at one k-point, with the channel's inner planes held, and lined up the two sides by the potentials at their atoms. The insulator's edges are medians over 6 cells of the glass alone, which PET-MAD quenched and r²SCAN relaxed. They are from PBE0 with 1/ε∞ of exact exchange, in one snapshot of PET-MAD's zero-point and 300 K vibrations. The channel's edges are HSE06's at r²SCAN's lattice, with the valence edge raised as spin–orbit coupling raises r²SCAN's. The code is our DFT code, but for the channel's lattice and spin–orbit shift and the glass's ε∞, which are VASP's.", "check_against_measurements": {"summary": "This method failed its check, against internal photoemission from one group on 12 channels and photoemission from seven groups on silicon. Between channels, a change in the insulator's conduction edge over the channel's valence edge was 0.68 eV off (root mean square), where 0.5 was allowed and predicting no change gives 0.70. A change of insulator was 0.69 eV off for electrons, against 0.64, and 0.87 for holes, against 0.92. Without silica, both were about twice as far off as predicting no change. Against internal photoemission, the conduction edges of insulators other than silica lay 0.5 eV too low on silicon, on average, and 0.5 eV too high on germanium. Barriers for holes were 0.7 eV too high on average, and Al₂O₃'s and HfO₂'s on silicon 0.9 to 2.3 eV too high. Nine of the alloy channels weren't compared, SiGe among them. The channel's gap, which the barrier for electrons subtracts, is unchecked, as are the density, the permittivity and the bonds.", "properties": {}}, "caveats": ["The potential feels no long-range field, and it sets where the ions near the interface end up, and so the interface's dipole. Melting eight pairs again in r²SCAN moved their mean barriers by up to 0.7 eV, and the standard errors leave that out.", "A stack has a gap if r²SCAN gives it over 0.3 eV at its one k-point. The others are averaged in, and the mean is unsound if they are the majority.", "By our own rule, a cell is partly crystallised if its cations' strongest Bragg peak is over half a perfect crystal's. Glassy ones have 0.15 to 0.4 of it, and some lie between.", "The hybrid's gaps of these glasses can miss those of real films by about 2 eV either way. Silica's is 9.9 eV against a measured 8.9 (Afanas'ev and Stesmans, 2000)."], "this_stack": {"electron_barrier_ev": null, "hole_barrier_ev": null, "r2scan_gap_at_one_k_point_ev": 0.09}, "mean_of_all_stacks": {"electron_barrier_ev": null, "hole_barrier_ev": null, "percent_with_a_gap": 30.0}, "partly_crystallised": false, "strongest_bragg_peak_of_the_cations": 0.135, "mean_atom_of_the_channel_faces": {"bonds_to_insulator_anions": 2.125, "bonds_to_insulator_cations": 0.0, "bonds_along_the_face": 0.0, "share_with_under_four_bonds": 0.0}, "largest_force_left_ev_angstrom": 0.184, "quench_ps": 13.8, "structure_from_learned_potential": {"lattice_angstrom": [[10.88, 0.0, 0.0], [0.0, 10.88, 0.0], [0.0, 0.0, 34.235]], "sites_fractional": [["Si", 0.9843, 0.9717, 0.3919], ["Si", 0.2841, 0.2767, 0.3972], ["Si", 0.9883, 0.4604, 0.4006], ["Si", 0.2641, 0.7751, 0.3984], ["Si", 0.4747, 0.9757, 0.3957], ["Si", 0.7721, 0.2621, 0.398], ["Si", 0.4847, 0.4898, 0.399], ["Si", 0.7729, 0.7788, 0.4015], ["Si", 0.1297, 0.3685, 0.3577], ["Si", 0.379, 0.1268, 0.3575], ["Si", 0.1328, 0.8762, 0.3546], ["Si", 0.371, 0.6262, 0.3597], ["Si", 0.6292, 0.3781, 0.3604], ["Si", 0.8717, 0.1196, 0.3564], ["Si", 0.6243, 0.8678, 0.3573], ["Si", 0.8829, 0.6224, 0.3616], ["Si", 0.0008, 0.246, 0.318], ["Si", 0.2534, 0.006, 0.317], ["Si", 0.0022, 0.7457, 0.3186], ["Si", 0.2482, 0.5013, 0.3186], ["Si", 0.5056, 0.2527, 0.3188], ["Si", 0.7445, 0.9977, 0.3173], ["Si", 0.4977, 0.7459, 0.318], ["Si", 0.7545, 0.5032, 0.3199], ["Si", 0.125, 0.125, 0.2781], ["Si", 0.375, 0.375, 0.2781], ["Si", 0.125, 0.625, 0.2781], ["Si", 0.375, 0.875, 0.2781], ["Si", 0.625, 0.125, 0.2781], ["Si", 0.875, 0.375, 0.2781], ["Si", 0.625, 0.625, 0.2781], ["Si", 0.875, 0.875, 0.2781], ["Si", 0.0, 0.0, 0.2383], ["Si", 0.25, 0.25, 0.2383], ["Si", 0.0, 0.5, 0.2383], ["Si", 0.25, 0.75, 0.2383], ["Si", 0.5, 0.0, 0.2383], ["Si", 0.75, 0.25, 0.2383], ["Si", 0.5, 0.5, 0.2383], ["Si", 0.75, 0.75, 0.2383], ["Si", 0.125, 0.375, 0.1986], ["Si", 0.375, 0.125, 0.1986], ["Si", 0.125, 0.875, 0.1986], ["Si", 0.375, 0.625, 0.1986], ["Si", 0.625, 0.375, 0.1986], ["Si", 0.875, 0.125, 0.1986], ["Si", 0.625, 0.875, 0.1986], ["Si", 0.875, 0.625, 0.1986], ["Si", 0.0, 0.25, 0.1589], ["Si", 0.25, 0.0, 0.1589], ["Si", 0.0, 0.75, 0.1589], ["Si", 0.25, 0.5, 0.1589], ["Si", 0.5, 0.25, 0.1589], ["Si", 0.75, 0.0, 0.1589], ["Si", 0.5, 0.75, 0.1589], ["Si", 0.75, 0.5, 0.1589], ["Si", 0.125, 0.125, 0.1192], ["Si", 0.375, 0.375, 0.1192], ["Si", 0.125, 0.625, 0.1192], ["Si", 0.375, 0.875, 0.1192], ["Si", 0.625, 0.125, 0.1192], ["Si", 0.875, 0.375, 0.1192], ["Si", 0.625, 0.625, 0.1192], ["Si", 0.875, 0.875, 0.1192], ["Si", 0.001, 0.9977, 0.0793], ["Si", 0.2511, 0.2479, 0.0795], ["Si", 0.9997, 0.5003, 0.0766], ["Si", 0.249, 0.7495, 0.0803], ["Si", 0.5017, 0.0022, 0.0784], ["Si", 0.756, 0.2447, 0.079], ["Si", 0.5053, 0.4946, 0.083], ["Si", 0.755, 0.7491, 0.0786], ["Si", 0.123, 0.3649, 0.0387], ["Si", 0.3803, 0.1294, 0.0381], ["Si", 0.13, 0.8734, 0.0392], ["Si", 0.3793, 0.6189, 0.0469], ["Si", 0.6249, 0.3715, 0.0425], ["Si", 0.8738, 0.1145, 0.0393], ["Si", 0.6294, 0.877, 0.0401], ["Si", 0.8811, 0.6323, 0.0347], ["Si", 0.0225, 0.2108, 0.9993], ["Si", 0.2383, 0.0166, 0.0014], ["Si", 0.9897, 0.7858, 0.994], ["Si", 0.2797, 0.4767, 0.0081], ["Si", 0.4852, 0.277, 0.9985], ["Si", 0.7513, 0.9403, 0.9863], ["Si", 0.5113, 0.728, 0.0068], ["Si", 0.7165, 0.5249, 0.0058], ["O", 0.9613, 0.6299, 0.8004], ["O", 0.5299, 0.5617, 0.4392], ["O", 0.4014, 0.8752, 0.9086], ["O", 0.9597, 0.7285, 0.8831], ["O", 0.8937, 0.4789, 0.9002], ["O", 0.6721, 0.3859, 0.8029], ["O", 0.7739, 0.5274, 0.744], ["O", 0.746, 0.4565, 0.9634], ["O", 0.3918, 0.7222, 0.858], ["O", 0.7186, 0.6639, 0.4284], ["B", 0.0379, 0.7866, 0.9095], ["B", 0.1384, 0.8989, 0.8561], ["O", 0.1848, 0.9278, 0.7777], ["O", 0.1228, 0.8659, 0.8945], ["Nb", 0.4077, 0.5539, 0.8723], ["O", 0.0775, 0.1815, 0.7721], ["O", 0.6694, 0.8962, 0.622], ["O", 0.0266, 0.4997, 0.5076], ["B", 0.316, 0.7127, 0.5301], ["B", 0.6137, 0.3466, 0.7701], ["B", 0.6184, 0.9473, 0.8757], ["O", 0.7223, 0.0654, 0.9625], ["O", 0.0905, 0.4788, 0.9318], ["O", 0.1737, 0.4455, 0.6496], ["O", 0.2828, 0.1975, 0.7504], ["O", 0.6075, 0.0705, 0.8846], ["O", 0.8243, 0.0506, 0.5865], ["O", 0.0102, 0.0951, 0.5559], ["B", 0.56, 0.9493, 0.608], ["O", 0.684, 0.1587, 0.6545], ["O", 0.5248, 0.2702, 0.62], ["B", 0.1608, 0.221, 0.7455], ["B", 0.989, 0.536, 0.5434], ["O", 0.5709, 0.5592, 0.6926], ["O", 0.9758, 0.6617, 0.5508], ["B", 0.7182, 0.7955, 0.9188], ["O", 0.3209, 0.3389, 0.6099], ["O", 0.3788, 0.38, 0.988], ["O", 0.0301, 0.0387, 0.432], ["Nb", 0.5651, 0.8198, 0.5281], ["O", 0.5294, 0.532, 0.9103], ["O", 0.9428, 0.8418, 0.6968], ["O", 0.2344, 0.2184, 0.438], ["O", 0.8466, 0.1781, 0.9066], ["O", 0.5307, 0.0428, 0.4342], ["O", 0.4362, 0.6979, 0.5368], ["B", 0.9153, 0.1351, 0.5784], ["B", 0.6459, 0.485, 0.8251], ["O", 0.8218, 0.2024, 0.706], ["O", 0.1911, 0.2398, 0.8427], ["B", 0.9714, 0.2118, 0.7916], ["O", 0.4381, 0.7809, 0.9689], ["O", 0.6198, 0.9782, 0.5083], ["O", 0.9515, 0.4863, 0.6872], ["O", 0.6625, 0.2545, 0.7481], ["Nb", 0.7043, 0.498, 0.9126], ["O", 0.9549, 0.4583, 0.5725], ["O", 0.7223, 0.1948, 0.4375], ["O", 0.7345, 0.6742, 0.9113], ["O", 0.3837, 0.3829, 0.4109], ["B", 0.02, 0.9926, 0.5339], ["B", 0.9813, 0.8026, 0.7324], ["O", 0.5299, 0.8893, 0.8542], ["O", 0.2517, 0.7997, 0.5531], ["O", 0.0268, 0.6847, 0.7358], ["B", 0.2987, 0.3021, 0.8369], ["O", 0.6087, 0.6216, 0.9924], ["O", 0.8971, 0.904, 0.9891], ["O", 0.0431, 0.8935, 0.8296], ["O", 0.0321, 0.7575, 0.9482], ["O", 0.3651, 0.9474, 0.5124], ["O", 0.0545, 0.2408, 0.8959], ["O", 0.5204, 0.0578, 0.6219], ["O", 0.0622, 0.7586, 0.4933], ["Nb", 0.7666, 0.5262, 0.694], ["O", 0.2583, 0.6603, 0.4989], ["B", 0.7435, 0.245, 0.6768], ["B", 0.9937, 0.3458, 0.5857], ["B", 0.0095, 0.7608, 0.5292], ["O", 0.5498, 0.234, 0.9575], ["O", 0.7194, 0.8955, 0.4333], ["B", 0.1991, 0.5422, 0.937], ["O", 0.5335, 0.5303, 0.832], ["O", 0.9066, 0.2539, 0.5895], ["O", 0.5059, 0.8927, 0.5775], ["B", 0.8852, 0.7783, 0.6678], ["Nb", 0.8084, 0.879, 0.5912], ["O", 0.6712, 0.3368, 0.8959], ["B", 0.5796, 0.1644, 0.6329], ["O", 0.8779, 0.3622, 0.4105], ["Nb", 0.1112, 0.456, 0.7025], ["O", 0.2723, 0.5796, 0.9079], ["O", 0.1126, 0.3243, 0.5952], ["O", 0.2287, 0.5691, 0.9744], ["O", 0.2826, 0.5291, 0.7161], ["Nb", 0.9138, 0.5975, 0.8513], ["O", 0.507, 0.4013, 0.7568], ["O", 0.9642, 0.2585, 0.9582], ["O", 0.1552, 0.3324, 0.4922], ["O", 0.0675, 0.4651, 0.4419], ["O", 0.9103, 0.846, 0.4041], ["Nb", 0.4419, 0.4666, 0.7104], ["B", 0.3787, 0.8678, 0.9475], ["B", 0.4186, 0.319, 0.6337], ["O", 0.728, 0.3675, 0.6713], ["O", 0.1887, 0.732, 0.4376], ["B", 0.0827, 0.4287, 0.4799], ["B", 0.0213, 0.4774, 0.8996], ["B", 0.3062, 0.0636, 0.5214], ["O", 0.9737, 0.8764, 0.5465], ["O", 0.1326, 0.114, 0.9867], ["B", 0.7854, 0.2226, 0.7435], ["O", 0.1259, 0.289, 0.7132], ["O", 0.3783, 0.2556, 0.8097], ["B", 0.437, 0.8292, 0.8735], ["B", 0.6134, 0.6505, 0.45], ["O", 0.3272, 0.4076, 0.8561], ["O", 0.5944, 0.7274, 0.4812], ["O", 0.8031, 0.6877, 0.6729], ["O", 0.0602, 0.5036, 0.8617], ["O", 0.717, 0.8817, 0.8892], ["B", 0.2677, 0.9695, 0.805], ["B", 0.1688, 0.7164, 0.4764], ["O", 0.071, 0.0037, 0.4977], ["O", 0.3612, 0.0449, 0.7945], ["O", 0.7027, 0.8307, 0.9564], ["O", 0.8586, 0.2141, 0.7753], ["O", 0.7179, 0.7853, 0.5529], ["B", 0.2918, 0.9139, 0.5455], ["O", 0.2962, 0.1679, 0.5018], ["O", 0.9756, 0.2308, 0.8313], ["O", 0.0695, 0.4888, 0.7591], ["B", 0.0684, 0.8994, 0.7903], ["O", 0.4129, 0.3451, 0.6733], ["B", 0.9547, 0.2235, 0.9199], ["B", 0.2022, 0.3724, 0.6188], ["B", 0.34, 0.1645, 0.7848], ["O", 0.8646, 0.0364, 0.4791], ["Nb", 0.6893, 0.0332, 0.4606], ["B", 0.0192, 0.5988, 0.7654], ["Nb", 0.6763, 0.1767, 0.9217], ["B", 0.0733, 0.2383, 0.8562], ["O", 0.7447, 0.5386, 0.8459], ["O", 0.9103, 0.8166, 0.6296], ["O", 0.3713, 0.8746, 0.4105], ["O", 0.9779, 0.8795, 0.7638], ["O", 0.3013, 0.953, 0.9632], ["O", 0.2509, 0.9401, 0.8439], ["B", 0.9847, 0.0266, 0.4689], ["O", 0.2498, 0.0279, 0.5568], ["B", 0.2275, 0.2408, 0.4769]]}, "structure_after_r2scan": {"lattice_angstrom": [[10.88, 0.0, 0.0], [0.0, 10.88, 0.0], [0.0, 0.0, 34.235]], "sites_fractional": [["Si", 0.9811, 0.9713, 0.3906], ["Si", 0.2765, 0.2853, 0.3995], ["Si", 0.9763, 0.4711, 0.396], ["Si", 0.2593, 0.782, 0.3968], ["Si", 0.4694, 0.9791, 0.3951], ["Si", 0.7715, 0.2647, 0.3966], ["Si", 0.4843, 0.4912, 0.4002], ["Si", 0.7698, 0.7761, 0.3966], ["Si", 0.1264, 0.3738, 0.358], ["Si", 0.3711, 0.1323, 0.3593], ["Si", 0.1297, 0.8792, 0.3528], ["Si", 0.3697, 0.6279, 0.3611], ["Si", 0.6255, 0.3792, 0.3604], ["Si", 0.8712, 0.1219, 0.3561], ["Si", 0.6196, 0.8726, 0.3566], ["Si", 0.8759, 0.6259, 0.358], ["Si", 0.0018, 0.2471, 0.3178], ["Si", 0.2539, 0.0079, 0.3166], ["Si", 0.0014, 0.7464, 0.3171], ["Si", 0.2493, 0.5023, 0.3186], ["Si", 0.5024, 0.2522, 0.3192], ["Si", 0.7447, 0.9987, 0.3171], ["Si", 0.4963, 0.7461, 0.3181], ["Si", 0.7506, 0.5009, 0.3185], ["Si", 0.125, 0.125, 0.2781], ["Si", 0.375, 0.375, 0.2781], ["Si", 0.125, 0.625, 0.2781], ["Si", 0.375, 0.875, 0.2781], ["Si", 0.625, 0.125, 0.2781], ["Si", 0.875, 0.375, 0.2781], ["Si", 0.625, 0.625, 0.2781], ["Si", 0.875, 0.875, 0.2781], ["Si", 0.0, 0.0, 0.2383], ["Si", 0.25, 0.25, 0.2383], ["Si", 0.0, 0.5, 0.2383], ["Si", 0.25, 0.75, 0.2383], ["Si", 0.5, 0.0, 0.2383], ["Si", 0.75, 0.25, 0.2383], ["Si", 0.5, 0.5, 0.2383], ["Si", 0.75, 0.75, 0.2383], ["Si", 0.125, 0.375, 0.1986], ["Si", 0.375, 0.125, 0.1986], ["Si", 0.125, 0.875, 0.1986], ["Si", 0.375, 0.625, 0.1986], ["Si", 0.625, 0.375, 0.1986], ["Si", 0.875, 0.125, 0.1986], ["Si", 0.625, 0.875, 0.1986], ["Si", 0.875, 0.625, 0.1986], ["Si", 0.0, 0.25, 0.1589], ["Si", 0.25, 0.0, 0.1589], ["Si", 0.0, 0.75, 0.1589], ["Si", 0.25, 0.5, 0.1589], ["Si", 0.5, 0.25, 0.1589], ["Si", 0.75, 0.0, 0.1589], ["Si", 0.5, 0.75, 0.1589], ["Si", 0.75, 0.5, 0.1589], ["Si", 0.125, 0.125, 0.1192], ["Si", 0.375, 0.375, 0.1192], ["Si", 0.125, 0.625, 0.1192], ["Si", 0.375, 0.875, 0.1192], ["Si", 0.625, 0.125, 0.1192], ["Si", 0.875, 0.375, 0.1192], ["Si", 0.625, 0.625, 0.1192], ["Si", 0.875, 0.875, 0.1192], ["Si", 0.9944, 0.0031, 0.0791], ["Si", 0.2495, 0.2494, 0.0796], ["Si", 0.999, 0.4998, 0.0768], ["Si", 0.2476, 0.7505, 0.0809], ["Si", 0.5026, 0.0013, 0.0783], ["Si", 0.7566, 0.2457, 0.0791], ["Si", 0.5006, 0.499, 0.0825], ["Si", 0.7538, 0.7485, 0.0784], ["Si", 0.1198, 0.3651, 0.0381], ["Si", 0.3771, 0.1269, 0.039], ["Si", 0.1253, 0.8744, 0.0414], ["Si", 0.3714, 0.6203, 0.0451], ["Si", 0.6228, 0.3728, 0.0436], ["Si", 0.8593, 0.1101, 0.0365], ["Si", 0.6272, 0.8734, 0.039], ["Si", 0.8774, 0.6287, 0.0343], ["Si", 0.017, 0.21, 0.0011], ["Si", 0.231, 0.0162, 0.0032], ["Si", 0.9885, 0.7839, 0.9969], ["Si", 0.2751, 0.4749, 0.0067], ["Si", 0.4814, 0.2771, 0.0017], ["Si", 0.7503, 0.9254, 0.9853], ["Si", 0.5054, 0.7304, 0.0066], ["Si", 0.708, 0.5262, 0.0053], ["O", 0.9228, 0.6526, 0.8048], ["O", 0.5358, 0.5564, 0.4413], ["O", 0.3338, 0.8292, 0.91], ["O", 0.9709, 0.7295, 0.8861], ["O", 0.8746, 0.4823, 0.9032], ["O", 0.634, 0.3761, 0.8031], ["O", 0.7408, 0.5302, 0.7453], ["O", 0.726, 0.4562, 0.9621], ["O", 0.3588, 0.724, 0.8505], ["O", 0.7176, 0.6639, 0.4251], ["B", 0.0195, 0.8023, 0.9155], ["B", 0.0644, 0.9422, 0.8643], ["O", 0.1088, 0.9067, 0.7867], ["O", 0.0544, 0.9176, 0.9033], ["Nb", 0.394, 0.5602, 0.8662], ["O", 0.0277, 0.1655, 0.7725], ["O", 0.6736, 0.919, 0.6225], ["O", 0.0099, 0.5541, 0.5026], ["B", 0.3194, 0.7494, 0.5245], ["B", 0.5717, 0.3382, 0.7712], ["B", 0.5756, 0.9518, 0.8791], ["O", 0.7064, 0.0412, 0.9578], ["O", 0.077, 0.4824, 0.9294], ["O", 0.1409, 0.4446, 0.6539], ["O", 0.2367, 0.1937, 0.7552], ["O", 0.5835, 0.0762, 0.8855], ["O", 0.831, 0.0798, 0.5911], ["O", 0.9962, 0.1424, 0.5527], ["B", 0.5647, 0.9556, 0.6043], ["O", 0.6533, 0.1691, 0.655], ["O", 0.4923, 0.2748, 0.6197], ["B", 0.1156, 0.2186, 0.7501], ["B", 0.9793, 0.5806, 0.5397], ["O", 0.5396, 0.5604, 0.6948], ["O", 0.9865, 0.7029, 0.552], ["B", 0.7115, 0.7885, 0.914], ["O", 0.2941, 0.3569, 0.6115], ["O", 0.3774, 0.3784, 0.9882], ["O", 0.0338, 0.033, 0.4309], ["Nb", 0.5928, 0.8078, 0.5282], ["O", 0.517, 0.5487, 0.9049], ["O", 0.8593, 0.8765, 0.7054], ["O", 0.2202, 0.242, 0.442], ["O", 0.8334, 0.1873, 0.9099], ["O", 0.5269, 0.0456, 0.4338], ["O", 0.4379, 0.7203, 0.5292], ["B", 0.9057, 0.1727, 0.5781], ["B", 0.6279, 0.4839, 0.8232], ["O", 0.7863, 0.2107, 0.7079], ["O", 0.1532, 0.2805, 0.8354], ["B", 0.9256, 0.2063, 0.7927], ["O", 0.4442, 0.7913, 0.9672], ["O", 0.6167, 0.9597, 0.5061], ["O", 0.9209, 0.4992, 0.6898], ["O", 0.6184, 0.2473, 0.7481], ["Nb", 0.6848, 0.4896, 0.9109], ["O", 0.9325, 0.4959, 0.5652], ["O", 0.7233, 0.1934, 0.4359], ["O", 0.7405, 0.6744, 0.8976], ["O", 0.3816, 0.3867, 0.4128], ["B", 0.0206, 0.0358, 0.5339], ["B", 0.9034, 0.8351, 0.7401], ["O", 0.4724, 0.9056, 0.8622], ["O", 0.2639, 0.8397, 0.5477], ["O", 0.9576, 0.7212, 0.7398], ["B", 0.2766, 0.3054, 0.8331], ["O", 0.6016, 0.6237, 0.9914], ["O", 0.8984, 0.9016, 0.9885], ["O", 0.9659, 0.9362, 0.8387], ["O", 0.037, 0.7547, 0.9516], ["O", 0.3481, 0.0147, 0.51], ["O", 0.036, 0.2545, 0.8929], ["O", 0.512, 0.0652, 0.6136], ["O", 0.0615, 0.8031, 0.4935], ["Nb", 0.7363, 0.5366, 0.6953], ["O", 0.252, 0.6943, 0.4959], ["B", 0.7125, 0.2546, 0.6776], ["B", 0.9724, 0.3878, 0.581], ["B", 0.0163, 0.8039, 0.5302], ["O", 0.5472, 0.2303, 0.9605], ["O", 0.7119, 0.894, 0.4312], ["B", 0.1903, 0.5359, 0.9336], ["O", 0.5256, 0.5522, 0.8267], ["O", 0.8899, 0.2932, 0.5879], ["O", 0.5197, 0.8837, 0.576], ["B", 0.8406, 0.8011, 0.6737], ["Nb", 0.8207, 0.9045, 0.595], ["O", 0.6492, 0.3354, 0.8954], ["B", 0.5558, 0.171, 0.6301], ["O", 0.874, 0.3679, 0.4098], ["Nb", 0.0785, 0.4657, 0.7062], ["O", 0.262, 0.5656, 0.9028], ["O", 0.093, 0.3743, 0.5903], ["O", 0.2301, 0.56, 0.9701], ["O", 0.2554, 0.5342, 0.7172], ["Nb", 0.8833, 0.6129, 0.8568], ["O", 0.4639, 0.3939, 0.7587], ["O", 0.9685, 0.2603, 0.9584], ["O", 0.1292, 0.3805, 0.4891], ["O", 0.043, 0.5073, 0.4376], ["O", 0.9036, 0.8484, 0.4027], ["Nb", 0.4112, 0.4675, 0.7121], ["B", 0.356, 0.8574, 0.9485], ["B", 0.3897, 0.3257, 0.6348], ["O", 0.7033, 0.3773, 0.6714], ["O", 0.1713, 0.755, 0.4353], ["B", 0.0603, 0.4758, 0.4754], ["B", 0.0011, 0.4793, 0.8987], ["B", 0.2803, 0.1161, 0.5237], ["O", 0.9852, 0.9181, 0.5491], ["O", 0.1265, 0.1129, 0.9879], ["B", 0.7428, 0.218, 0.7449], ["O", 0.0834, 0.302, 0.7215], ["O", 0.3475, 0.2197, 0.8139], ["B", 0.388, 0.8219, 0.8747], ["B", 0.6277, 0.6378, 0.4512], ["O", 0.3286, 0.4097, 0.8465], ["O", 0.6344, 0.6958, 0.4873], ["O", 0.7689, 0.6999, 0.6749], ["O", 0.0259, 0.5065, 0.8598], ["O", 0.6712, 0.8772, 0.8886], ["B", 0.1962, 0.9635, 0.8093], ["B", 0.1602, 0.7497, 0.4745], ["O", 0.068, 0.0444, 0.4974], ["O", 0.2955, 0.0181, 0.7925], ["O", 0.7263, 0.8092, 0.9523], ["O", 0.8106, 0.2032, 0.7778], ["O", 0.7459, 0.8006, 0.5579], ["B", 0.2861, 0.9591, 0.5413], ["O", 0.2609, 0.2284, 0.5102], ["O", 0.9393, 0.2431, 0.8306], ["O", 0.0406, 0.5337, 0.7582], ["B", 0.9891, 0.9143, 0.7998], ["O", 0.3856, 0.3452, 0.6749], ["B", 0.9453, 0.2313, 0.9208], ["B", 0.1754, 0.3934, 0.6193], ["B", 0.2941, 0.1423, 0.7874], ["O", 0.8623, 0.0322, 0.4762], ["Nb", 0.6869, 0.0318, 0.4575], ["B", 0.9736, 0.6334, 0.7682], ["Nb", 0.6644, 0.169, 0.9242], ["B", 0.0428, 0.2599, 0.8529], ["O", 0.7331, 0.5155, 0.8443], ["O", 0.8971, 0.8347, 0.6386], ["O", 0.3682, 0.8772, 0.411], ["O", 0.896, 0.9038, 0.7735], ["O", 0.2896, 0.9494, 0.9646], ["O", 0.1776, 0.9731, 0.849], ["B", 0.9836, 0.0352, 0.4671], ["O", 0.2297, 0.0608, 0.5582], ["B", 0.2035, 0.284, 0.4788]]}, "definitions": "The barrier for holes is the channel's valence edge less the insulator's, and that for electrons is the insulator's conduction edge less the channel's. By our own rule, the glass's valence edge passes over one filled level for every 20 anions, which in oxides usually puts it 0.2 to 0.7 eV under the highest, and with nitrogen can put it further. Its conduction edge passes over up to as many empty levels that are spread over fewer than ten atoms.", "notes_on_the_results": {"why_null": "Most of this design's stacks have no gap, so charge can cross their interfaces and pin the line-up. The mean barriers are left null, as are those of each stack with no gap."}, "run_times": ["r²SCAN and HSE06 on the channel's crystal in our DFT code (8 atoms): 26 s on 16 vCPUs (Intel Xeon).", "melt, quench and vibrations of the glass with PET-MAD, 6 runs (119 atoms): 2,079 to 3,097 s each on 4 vCPUs (AMD EPYC, Intel Xeon).", "r²SCAN relaxation of the glass in our DFT code, 6 runs (119 atoms): 499 to 1,182 s each on 16 vCPUs (AMD EPYC, Intel Xeon).", "levels of the glass in our DFT code, once with HSE06 and twice with dielectric-dependent PBE0, 6 runs (119 atoms): 272 to 757 s each on 16 vCPUs (AMD EPYC, Intel Xeon).", "melt and quench of the insulator on the channel with PET-MAD, 10 runs (239 atoms): 668 to 5,794 s each on 16 vCPUs (AMD EPYC, Intel Xeon).", "r²SCAN relaxation of the stack in our DFT code, 10 runs (239 atoms): 198 to 500 s each on 16 vCPUs (AMD EPYC, Intel Xeon)."]}